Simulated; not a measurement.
{"formula": "Mg2(SeO3)F2", "space_group": "Pnma", "property": "point defect", "of": {"defect": "interstitial H"}, "method": {"name": "DD-RSH-CAM supercell at one k-point, with the atoms held where r²SCAN left them after a search in PBEsol, and corrected for its size", "program": "VASP 6.6.1, with our DFT code for the band gap and the permittivities, and pydefect 0.10.1 for the correction"}, "notes": ["Charges from +1 to −1 were calculated, in a supercell of 128 atoms whose images lie 12.4 Å apart. There, at one mean-value k-point, away from Γ, VASP relaxed eleven defect structures with PBEsol, and then, with r²SCAN, the best at each charge that the defect held. A relaxation stops, often at its first step in the second functional, once it is predicted to gain under 4 meV more in the first or 8 meV in the second, and that gain is counted. One that runs out of steps may have up to 50 meV left. The size correction (after Kumagai and Oba) uses a static permittivity of 5.6 to 7.3 by axis.", "VASP then ran DD-RSH-CAM on four of the defect's structures and on the perfect cell, with the atoms held. Those are the states that were stable in r²SCAN or might become so, and the hybrid hasn't tested any other charge. The valence-band top is the perfect cell's highest level, moved by r²SCAN's step from its k-point to the true top, and the gap of 9.1 eV is DD-RSH-CAM's by our DFT code. DD-RSH-CAM's share of exact exchange falls from 100% at short range to 37% at long range, which is the inverse of the crystal's electronic permittivity, and is half way between at 0.3 Å.", "Only its likeliest places were calculated, so a lower one may have been missed. Only the nearest neighbours are listed, so longer bonds may be left out.", "In our tests on nine oxides of Zn, Cd or main-group metals, DD-RSH-CAM's gap was always wider than the measured one, by 0.7 eV on average. So this gap may be too wide, and levels may lie nearer one edge or both than is given.", "The remaining notes are on the crystal's structure and ground state.", "The gap in r²SCAN is typically 20 to 30% too narrow, by our tests."], "caution": "Some of these results are doubtful; see the notes after them.", "structure": {"cell": {"a": 7.156, "b": 10.107, "c": 5.193}, "sites": [["Mg", "8d", 0.0938, 0.0629, 0.2469], ["Se", "4c", 0.3193, 0.25, 0.8477], ["O", "4c", 0.163, 0.25, 0.1027], ["O", "8d", 0.0407, 0.621, 0.4273], ["F", "8d", 0.159, 0.5417, 0.9251]], "relaxed_in": "r²SCAN", "starting_structure": "a guess, made by putting other elements into another crystal's structure, and relaxing or resizing it with learned potentials"}, "values": {"host_band_gap_eV": 9.13, "stable_charges": [1, 0, -1], "transition_levels": [{"charges": "+1/0", "above_valence_band_eV": 4.54, "below_conduction_band_eV": 4.59}, {"charges": "0/-1", "above_valence_band_eV": 5.35, "below_conduction_band_eV": 3.78}]}, "ground_state": {"method": "r²SCAN", "program": "our DFT code", "energy_above_hull_meV_per_atom": 0, "magnetic_order": "none"}, "notes_on_the_results": {"notes": ["As the Fermi level rises through the gap, the defect's charge goes from +1 to 0, then −1. (+1/0) lies 4.54 eV above the valence-band top and 4.59 eV below the conduction-band bottom. (0/−1) lies 5.35 eV above the valence-band top and 3.78 eV below the conduction-band bottom.", "Counting from the valence-band top, the study from r²SCAN's energies, in HSE06's gap of 6.8 eV, has (+1/0) at 3.16 eV; (0/−1) at 3.99 eV. That puts (+1/0) 3.65 eV and (0/−1) 2.82 eV below HSE06's conduction-band bottom.", "At a charge of +1, it has 1 O at 0.97 Å. At a charge of 0, with one unpaired electron and 61% of the atoms' spin on one Se, it has 1 O at 0.97 Å. At a charge of −1, it has 1 O at 0.99 Å, and one Se atom has moved 0.8 Å away from it.", "At a charge of −1, DD-RSH-CAM leaves a force of 1.8 eV/Å, net of any in the perfect cell, on an atom, so that state might gain up to some tenths of an eV by relaxing.", "In r²SCAN the lowest state at a charge of −1 came from the proton's own structure, and lies 1.34 eV below the best from the other starting structures. From +1 to that state the H stays bonded to O, and one Se–O bond lengthens from 1.98 to 2.97 Å."], "on_the_method": {"known_error": "This sort of defect wasn't checked systematically, but donors' levels deeper than 0.1 eV were 0.4 eV from measured ones on average, and anion vacancies' 0.2 eV."}}, "run_times": {"this_property": ["Our DFT code, r²SCAN DFPT permittivity and Born charges with their ground state (32 atoms, 36 k-points, further k-points of its own for the field's response): 17 s on 16 vCPUs (Intel Xeon).", "Our DFT code, RPA@r²SCAN dielectric matrix at one q-point with its ground state (32 atoms, 2 k-points, 1,567 empty bands, 150 eV screening cutoff): 59 s on 16 vCPUs (Intel Xeon).", "Our DFT code, DD-RSH-CAM single point (32 atoms, 18 k-points): 1.8 min on 16 vCPUs (Intel Xeon).", "Our DFT code, DD-RSH-CAM's screened stand-in single point with band energies (32 atoms, 18 k-points, bands at 4 k-points): 4.0 min on 16 vCPUs (Intel Xeon).", "Our DFT code, r²SCAN single point (32 atoms, 36 k-points): 8 s on 4 vCPUs (AMD EPYC).", "Our DFT code, HSE06 single point with band energies (32 atoms, 18 k-points, bands at 4 k-points): 2.4 min on 16 vCPUs (Intel Xeon).", "Our DFT code, r²SCAN single point with band energies (32 atoms, 64 k-points, bands at 4 k-points): 14 s on 16 vCPUs (Intel Xeon).", "Our DFT code, r²SCAN DFPT Γ-point phonons, permittivity and Born charges with their ground state (32 atoms, 36 k-points, further k-points of its own for the field's response): 78 s on 16 vCPUs (AMD EPYC).", "pydefect, finite-size charge corrections, 15 runs: 2 to 4 s each on 4 vCPUs (AMD EPYC), summing to 42 s.", "Its runs, timed or not, include those on the perfect crystal, and the semilocal search for the defect's structures."]}}